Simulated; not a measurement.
{"formula": "Sc5In2Al", "space_group": "I4/mmm", "property": "magnetic moments under pressure", "method": {"name": "r²SCAN, from cells of slightly less and more volume with the shape and atoms relaxed, at 0 K", "program": "dft", "known_error": "In our tests of r²SCAN on three strongly magnetic metals, the net moment's fall with pressure was within 12% of the measured one in two of them, but three times too small in YFe₂, and in 29 crystals whose d ln m/d ln V was 1 or more, another meta-GGA found no magnetic order in half, and typically differed by a factor of two in the rest."}, "notes": ["The remaining notes are on the crystal's structure and ground state.", "r²SCAN can give a metal moments that are too large, or that the real one lacks, and can choose the wrong order."], "caution": "The crystal's structure or ground state is in some doubt; see the notes after the results.", "values": {"log_moment_slope_with_log_volume": 0.39, "hydrostatic_bulk_modulus_GPa": 69.4}, "structure": {"cell": {"a": 4.596, "c": 16.846}, "sites": [["Sc", "2a", 0, 0, 0], ["Sc", "8g", 0, 0.5, 0.1265], ["In", "4e", 0, 0, 0.2486], ["Al", "2b", 0, 0, 0.5]], "relaxed_in": "r²SCAN", "starting_structure": "a calculated one from the Alexandria database"}, "ground_state": {"method": "r²SCAN", "program": "dft", "energy_above_hull_meV_per_atom": 84, "magnetic_order": "ferromagnetic", "kind_of_order_is_decided_in_this_method": false}, "notes_on_the_results": {"notes": ["With 2% less and more volume (steps of 0.02 in ln V), and the shape and atoms relaxed, in the same magnetic order, the pressure changes by +1.44 and −1.34 GPa, which is a bulk modulus of 69.4 GPa. Each 1% of volume changes a by 0.35% and c by 0.30%.", "The integral of the spin density's size, which is 0.47 μB per atom, changes by −0.79% when squeezed and by +0.79% when stretched, so d ln m/d ln V is 0.39. The net moment changes by −0.016 and +0.016 μB per formula unit.", "The remaining notes are on the crystal's structure and ground state.", "The magnetic order is undecided, since the lowest states are too close to rank with confidence."]}, "run_times": {"this_property": ["r²SCAN relaxation in a fixed cell, 5 runs (8 atoms, 512 k-points, spin-polarised): from 6 s (1 step) to 31 s (3 steps) on 16 vCPUs, summing to 1.8 min."]}}